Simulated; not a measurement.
{"formula": "Ca2RuP4", "space_group": "P2_1/c", "property": "Mössbauer parameters", "of": {"nucleus": "99Ru"}, "method": {"name": "r²SCAN", "program": "dft", "known_error": "In our tests its isomer shifts missed 11 measured ones by 0.06 mm/s on average, of a range of 1.9."}, "notes": ["The parameters are for atoms at rest. Velocities are for the γ ray of 89.4 keV. The coupling is eQVzz, for the excited level's tabulated quadrupole moment Q of +231 mb (Stone, IAEA, INDC(NDS)-0833, 2021).", "The isomer shift is against Ru metal, from the density at the nucleus by a straight line that is fitted to the measured shifts of 11 sites. Four of those are complex ions, which we calculated in salts of our own choice. We haven't compared this nucleus's calculated couplings with measured ones."], "caution": "The crystal's structure or ground state is in some doubt; see the notes after the results.", "values": {"sites": {"Ru": {"isomer_shift_mm_per_s": -0.37, "quadrupole_coupling_mm_per_s": 0.94, "Vzz_1e21_V_per_m2": 12.2, "asymmetry": 0.15, "Vzz_axis": "towards a neighbouring P"}}}, "structure": {"cell": {"a": 7.577, "b": 5.975, "c": 5.977, "beta": 91.72}, "sites": [["Ca", "4e", 0.3266, 0.0057, 0.7306], ["Ru", "2a", 0, 0, 0], ["P", "4e", 0.0394, 0.634, 0.8693], ["P", "4e", 0.2868, 0.5049, 0.7314]], "relaxed_in": "r²SCAN", "starting_structure": "a calculated one from the Alexandria database"}, "ground_state": {"method": "r²SCAN", "program": "dft", "energy_above_hull_meV_per_atom": 67, "magnetic_order": "none"}, "notes_on_the_results": {"notes": ["By Löwdin's projections, Ru's d orbitals hold 7.48 electrons, and dxy + dx²−y² − (dxz + dyz)/2 − dz² is +0.13, with z along the axis of Vzz. These counts move charge from anions to cations, so they compare only between sites with like neighbours, and to about 0.03 electron. A positive imbalance makes Vzz more positive, but uneven p orbitals, which aren't counted, often outweigh it.", "The remaining notes are on the crystal's structure and ground state.", "In r²SCAN, a gap as narrow as this crystal's is often half the real one, or less."]}, "run_times": {"this_property": ["r²SCAN single point with electric field gradients (14 atoms, 150 k-points): 20 s on 4 vCPUs (AMD EPYC).", "r²SCAN single point (14 atoms, 150 k-points): 23 s on 4 vCPUs (AMD EPYC).", "Together these used 2.9 vCPU-minutes."]}}